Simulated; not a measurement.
{"title": "Cl₂ splitting its Cl–Cl bond, from starts over InCl₂ and As, on bare In₀.₅Ga₀.₅As(110) (after 2 Cl₂)", "sort": "a cation's further halogenation", "process": "chemical etching, by neutral molecules or atoms in a vacuum, with no ions, light or solvent", "equation": "*InCl₂ + Cl₂(g) → *InCl₂–Cl + Cl (on 1 As and 1 In), where Cl65 is shared with In53", "notation": "A star marks an atom that is bound to the rest of the solid, a dot a dangling bond, and (g) one molecule or atom in the gas. A cation is written with every halogen that touches it, shared ones included, and without its other anions, so that isn't its valence.", "surface": "bare In₀.₅Ga₀.₅As(110). The surface had already been through *In + *As + Cl₂(g) → *In–Cl + *As–Cl. Then came *InCl + *As + Cl₂(g) → *InCl–Cl + *As–Cl. Each earlier step gave the lowest such product that a search found, whatever its barrier.", "molecules": ["Cl₂, chlorine"], "series": [{"series": "A molecule parts over two of the surface's atoms (the etchant: Cl₂; the proton's relay: none; the earlier steps: 2 × Cl₂ on one cation; the atoms to which its halves are drawn: a cation and As)", "what_changes": "the surface and its site", "here": "bare In₀.₅Ga₀.₅As(110); In and As"}, {"series": "A molecule parts over two of the surface's atoms (the etchant: Cl₂; the proton's relay: none; the surface: bare In₀.₅Ga₀.₅As(110); the atoms to which its halves are drawn: In and As; the earlier steps' gas: Cl₂)", "what_changes": "the number of earlier steps on that atom", "here": "2"}, {"series": "A molecule parts over two of the surface's atoms (the etchant: X₂; the proton's relay: none; the surface: bare In₀.₅Ga₀.₅As(110); the earlier steps: 2 × X₂ on one In; the atoms to which its halves are drawn: In and As)", "what_changes": "the halogen X", "here": "Cl"}], "method": {"slab": "The slab was cut from the bulk crystal, with 5 atomic layers and a bare, relaxed back. The lowest 2 are held. For this record DFT relaxed all but the 24 held atoms of the slab's 64 (Ga₁₅In₁₅As₃₀Cl₄), in a periodic cell of 10.16 by 14.35 Å at 90° (1.46 nm²) that is 27.5 Å high.", "dft": "Plane-wave PAW DFT, with a cutoff of 510 eV (around which the plane waves fade out), a 2×2 mesh of k-points shifted from Γ by 0.5 and 0.5 of a step, Gaussian smearing of 0.01 eV and a dipole correction. Each gas is one molecule in a box, at the same cutoff. Structures were converged on r²SCAN+rVV10's own forces, to 0.03 eV/Å unless a doubt says otherwise, by our optimiser, in which a learned potential only chooses the next point. Each energy is then a single point with a search for lower electronic states, magnetic ones included. The values in HSE06-D3(BJ), rev-vdW-DF2 and RPBE are such single points on r²SCAN+rVV10's structures, and not those methods' own minima or saddles. RPBE has no dispersion term, so can put a state that dispersion binds, as it does a large adsorbed molecule, far too high.", "search": "Paths were searched with the potential PET-MAD (PET-MAD-S 1.6, learned from r²SCAN without spin), with D3(BJ) added. From 2 choices of reacting atoms it relaxed 96 poses with the bonds half made, tried to climb from 17 of them to saddles, and drove the bonds from 10 other starts, and found 7 paths, repeats included. The choices were of these sorts: over two atoms that aren't bonded; over two bonded atoms. 2 of the lowest paths were then tried in DFT. The record gives one that runs downhill from the gas if there is one, and otherwise the lowest, preferring those without side reactions. Each saddle has a negative curvature in DFT, and was followed down on both sides. A lower path, or another reaction altogether, may exist. Any barrier between the gas and the path's start wasn't searched for in DFT. Beside those counts, a second search from 27 new starts, with another learned potential, offered DFT no further path. DFT also relaxed another form of the surface before the step, which another step's search on this surface had reached.", "zero_point_terms": "They are harmonic, from the vibrations of 11 atoms at and around the reacting bonds, with all the others held.", "warnings": "The optimiser's points go through the program's interface for dynamics, which can warn of a trajectory's energy whenever the search jumps to an unrelated structure. A real change of electronic state at a given structure shows against its single point, and is then listed as a doubt."}, "known_errors": ["This sort of step hasn't been checked against measurements. Where 17 saddles from the same search were set against experiments, mostly for small molecules on silicon and metals, r²SCAN+rVV10's energy from the gas was off by 0.38 eV on average (70% of their mean size), and too low in 16.", "In a random 44 steps with a whole barrier, a harder search from another seed moved that by a mean 0.04 eV (3%), and lowered no highest saddle by over 0.05 eV, but in two it found only a barrier 0.3 or 0.5 eV (5 or 48%) higher. Of eight with a partial or stray path, it lowered one by 1.05 eV (75% of those barriers' mean). Of 11 with no barrier, it gave a saddle in one. ", "Energies are electronic ones, extrapolated to no smearing, with no zero-point, thermal or entropy terms and no spin–orbit coupling. They hold for this slab and coverage, and the slab's size wasn't varied for this case.", "A surface that earlier steps prepared may not be in its lowest form. "], "doubts": ["In this step both of the molecule's halves form new bonds. A step in which one atom is taken and the rest escapes as a radical wasn't searched, and may be easier.", "The alloy is modelled as ordered, with alternate cube planes of In and Ga, so that the two alternate along the face's chains.", "Some of these results are doubtful; see the notes after them."], "reacting_bonds": {"mechanism_searched": "The molecule's Cl goes to In. Its other Cl is drawn towards As, but may end elsewhere.", "site_and_mechanism": "over two bonded atoms", "bonds_to_form": ["In52–Cl65"], "bonds_to_break": ["Cl65–Cl66"], "pairs_that_the_search_drew_together": ["As37–Cl66"], "bonds_free_to_break_or_stay": ["In52–As37"]}, "outcome": "Three saddles were found on the path. At the path's end In52 is bonded to halogens alone, and so has left the lattice.", "values": [{"quantity": "barrier", "definition": "The energy of saddle 2 less that of intermediate 2. It's the path's largest rise from a minimum to a later saddle. Each method takes its own largest such value, among the sound states that it calculated, so in rev-vdW-DF2 it's from the path's start to saddle 2.", "eV": {"r²SCAN+rVV10": 0.3, "HSE06-D3(BJ)": 0.43, "rev-vdW-DF2": 0.29, "RPBE": 0.34}, "agreement": "The slab's 3 methods with dispersion span 0.14 eV, or 47% of r²SCAN+rVV10's value.", "zero_point_term_to_add_eV": {"r²SCAN+rVV10": -0.01}}, {"quantity": "saddle's energy from the gas", "definition": "The energy of saddle 2 less that of the reactants apart. It's negative where the saddle lies below the gas's level.", "eV": {"r²SCAN+rVV10": -0.47, "HSE06-D3(BJ)": -0.38, "rev-vdW-DF2": -0.37, "RPBE": 0.25}, "agreement": "The slab's 3 methods with dispersion agree on the sign, and span 0.10 eV, or 21% of r²SCAN+rVV10's value. RPBE, without dispersion, has the opposite sign to r²SCAN+rVV10.", "zero_point_term_to_add_eV": {"r²SCAN+rVV10": 0.02}}, {"quantity": "reverse barrier", "definition": "The energy of saddle 2 less that of the path's end. It's the largest such rise on the way back from the path's end. Each method takes its own largest such value, among the sound states that it calculated, so in HSE06-D3(BJ) it's from intermediate 3 to saddle 2.", "eV": {"r²SCAN+rVV10": 1.5, "HSE06-D3(BJ)": 1.39, "rev-vdW-DF2": 1.45, "RPBE": 1.72}, "agreement": "The slab's 3 methods with dispersion span 0.11 eV, or 7% of r²SCAN+rVV10's value.", "zero_point_term_to_add_eV": {"r²SCAN+rVV10": 0.0}}, {"quantity": "largest rise", "definition": "Each method's own largest rise from one state to a later one, between the reactants and the products, among the states that it calculated. In r²SCAN+rVV10 it's from intermediate 2 to saddle 2.", "eV": {"r²SCAN+rVV10": 0.3, "HSE06-D3(BJ)": 0.43, "rev-vdW-DF2": 0.29, "RPBE": 0.34}, "agreement": "The slab's 3 methods with dispersion span 0.14 eV, or 47% of r²SCAN+rVV10's value.", "zero_point_term_to_add_eV": {"r²SCAN+rVV10": -0.01}}, {"quantity": "reaction energy", "definition": "The energy of the path's end less that of the reactants apart. It's negative where the step releases energy. The product is the minimum in which this path ends, and may not be the lowest.", "eV": {"r²SCAN+rVV10": -1.98, "HSE06-D3(BJ)": -1.7, "rev-vdW-DF2": -1.82, "RPBE": -1.47}, "agreement": "The slab's 3 methods with dispersion agree on the sign, and span 0.28 eV, or 14% of r²SCAN+rVV10's value. RPBE, without dispersion, has the same sign as r²SCAN+rVV10.", "zero_point_term_to_add_eV": {"r²SCAN+rVV10": 0.01}}, {"quantity": "reaction energy to the lowest product found", "definition": "The energy of the same bond's splitting, to the lowest product of a separate search over sites and conformers, which a learned potential proposed and DFT relaxed. No path to that product was calculated. Its route or site: over two atoms that aren't bonded. In it As51 is bonded to Cl66, Ga57, Ga43 and In54; In52 is bonded to Cl63, Cl61, As49, Cl65 and As60; Cl65 is bonded to Ga55 and In52; Cl66 is bonded to As51.", "eV": {"r²SCAN+rVV10": -2.77, "HSE06-D3(BJ)": -2.7, "rev-vdW-DF2": -2.51, "RPBE": -1.83}, "agreement": "The slab's 3 methods with dispersion agree on the sign, and span 0.26 eV, or 9% of r²SCAN+rVV10's value. RPBE, without dispersion, has the same sign as r²SCAN+rVV10."}, {"quantity": "reaction energy, from a lower form of the surface", "definition": "The reaction energy to the lowest product found, but counted from another form of the surface before the step, which lies 0.16 eV lower in r²SCAN+rVV10 (with In53–Cl63 formed, and As37–In52 parted). This case's series take this value.", "eV": {"r²SCAN+rVV10": -2.61, "HSE06-D3(BJ)": -2.61, "rev-vdW-DF2": -2.35, "RPBE": -1.7}, "agreement": "The slab's 3 methods with dispersion agree on the sign, and span 0.26 eV, or 10% of r²SCAN+rVV10's value. RPBE, without dispersion, has the same sign as r²SCAN+rVV10."}], "rate_constants": {"about": "log₁₀ of rates in s⁻¹ over one saddle at one site, by harmonic transition-state theory. Each takes its method's energies, and r²SCAN+rVV10's quantum vibrations of the atoms that the zero-point terms cover, with those under 50 cm⁻¹ raised to that. The spread is that of the methods with dispersion. It isn't the whole error, since tunnelling, other paths, anharmonic motion and the other atoms' entropy are left out. None is given where a barrier is too low for the theory, or from a molecule that the method binds by under 3kT. They haven't been checked against measurements, and aren't rates of growth or etching.", "tables": [{"of": "From the gas over saddle 2. It's for a free site and an ideal gas at 1 Torr, and holds while adsorbed molecules mostly desorb again. None is given where they would mostly fill the site.", "rates": [{"celsius": 600, "log10_per_second": {"r²SCAN+rVV10": 4.6, "HSE06-D3(BJ)": 4.1, "rev-vdW-DF2": 4.0, "RPBE": 0.4}, "spread_in_decades": 0.6}]}, {"of": "From intermediate 2 over saddle 2. In rev-vdW-DF2 another of the path's rises is larger, so there the step can be slower than this.", "rates": [{"celsius": 25, "log10_per_second": {"r²SCAN+rVV10": 7.1, "HSE06-D3(BJ)": 4.8, "rev-vdW-DF2": 8.4, "RPBE": null}, "spread_in_decades": 3.6}, {"celsius": 250, "log10_per_second": {"r²SCAN+rVV10": 9.2, "HSE06-D3(BJ)": 7.9, "rev-vdW-DF2": 10.0, "RPBE": null}, "spread_in_decades": 2.1}, {"celsius": 600, "log10_per_second": {"r²SCAN+rVV10": 10.4, "HSE06-D3(BJ)": 9.6, "rev-vdW-DF2": 10.8, "RPBE": null}, "spread_in_decades": 1.2}]}, {"of": "Backwards from the path's end over saddle 2. In HSE06-D3(BJ) another of the path's rises is larger, so there the step can be slower than this.", "rates": [{"celsius": 25, "log10_per_second": {"r²SCAN+rVV10": -13.7, "HSE06-D3(BJ)": -10.5, "rev-vdW-DF2": -12.8, "RPBE": -17.3}, "spread_in_decades": 3.2}, {"celsius": 250, "log10_per_second": {"r²SCAN+rVV10": -2.8, "HSE06-D3(BJ)": -0.9, "rev-vdW-DF2": -2.3, "RPBE": -4.9}, "spread_in_decades": 1.9}, {"celsius": 600, "log10_per_second": {"r²SCAN+rVV10": 3.0, "HSE06-D3(BJ)": 4.1, "rev-vdW-DF2": 3.3, "RPBE": 1.8}, "spread_in_decades": 1.1}]}]}, "notes": ["Where two minima follow each other on the path, the saddle between them wasn't located. They can differ in conformation or in bonding.", "In the potential, 1 of the 7 paths that were found reached the product with no saddle.", "The first search's path had its top at -0.47 eV from the reactants apart in r²SCAN+rVV10, and a saddle at which none of the step's bonds was clearly changing. So the search was repeated from another seed. That gave a path whose saddles and end reach -2.43 eV, and whose end, which may be no minimum or may have reacted further, lies at -2.77 eV. It was less sound or not clearly better, so this record gives the first. The first's end lies at -1.98 eV."], "states": {"about": "All of these are r²SCAN+rVV10's, unless a key names another method. An atom's number is its place in the cell, and a bonded neighbour is any atom within about 1.3 times the sum of the covalent radii, which at a saddle can be a mere contact. Energies count from the surface before the step, with any arriving gas far away. An imaginary wavenumber is from DFT's curvature along a direction that the optimiser's model gave, so its size is a lower limit. A slab's gap and edges are those of the whole thin slab at its k-points, surface states and underside included, so they aren't the material's own. Those points omit Γ, so they can overstate even the slab's gap, and serve only to compare states. Where a molecule has no bound empty level, its LUMO is a state of its box. The dipole is the whole cell's, and is positive where its positive end is on top.", "in_order": [{"state": "the surface before the step", "is": "a minimum", "lengths_Å": {"In52–As37": 3.2}, "bonded_neighbours_Å": {"As37": "Ga32 2.45, Ga43 2.48, In40 2.65, In52 3.20", "In52": "Cl63 2.37, Cl61 2.37, As60 2.71, As49 2.72, As37 3.20"}, "bader_charges_e": {"As37": -0.72, "In52": 1.32}, "gap_eV": {"r²SCAN+rVV10": 1.67, "HSE06-D3(BJ)": 2.02}, "band_edges_from_the_vacuum_eV": {"r²SCAN+rVV10": {"highest_filled": -6.28, "lowest_empty": -4.62}, "HSE06-D3(BJ)": {"highest_filled": -6.47, "lowest_empty": -4.44}}, "dipole_e_Å": -0.7}, {"state": "the arriving gas", "is": "a molecule of Cl₂", "lengths_Å": {"Cl65–Cl66": 1.99}, "bonded_neighbours_Å": {"Cl65": "Cl66 1.99", "Cl66": "Cl65 1.99"}, "bader_charges_e": {"Cl65": 0.0, "Cl66": 0.0}, "homo_lumo_gap_eV": {"r²SCAN+rVV10": 3.47, "HSE06-D3(BJ)": 4.75}}, {"state": "the path's start", "is": "a minimum", "energy_eV": -0.76, "lengths_Å": {"In52–Cl65": 5.74, "Cl65–Cl66": 2.4, "As37–Cl66": 6.46, "In52–As37": 2.79}, "bonded_neighbours_Å": {"As37": "Ga32 2.47, Ga43 2.49, In40 2.66, In52 2.79", "In52": "Cl61 2.39, Cl63 2.69, As60 2.71, As49 2.72, As37 2.79", "Cl65": "Cl66 2.40, In53 2.53", "Cl66": "Cl63 2.18, Cl65 2.40"}, "bader_charges_e": {"As37": -0.78, "In52": 1.19, "Cl65": -0.44, "Cl66": 0.01, "sum over the atoms from the gas": -0.43}, "gap_eV": {"r²SCAN+rVV10": 1.65, "HSE06-D3(BJ)": 2.02}, "dipole_e_Å": -0.66, "other_bonds_since_the_reactants": "In53–Cl65 and Cl63–Cl66 formed"}, {"state": "saddle 1", "is": "a saddle", "energy_eV": -0.63, "lengths_Å": {"In52–Cl65": 5.56, "Cl65–Cl66": 2.7, "As37–Cl66": 6.53, "In52–As37": 2.7}, "angles_deg": {"Cl66–Cl65–In52": 40, "As37–In52–Cl65": 141}, "imaginary_wavenumber_per_cm": 48, "bonded_neighbours_Å": {"As37": "Ga32 2.47, Ga43 2.49, In40 2.66, In52 2.70", "In52": "Cl61 2.36, As49 2.69, As60 2.69, As37 2.70", "Cl65": "In53 2.43", "Cl66": "Cl63 2.05"}, "bader_charges_e": {"As37": -0.79, "In52": 1.1, "Cl65": -0.57, "Cl66": -0.01, "sum over the atoms from the gas": -0.57}, "gap_eV": {"r²SCAN+rVV10": 1.63, "HSE06-D3(BJ)": 2.01}, "dipole_e_Å": -0.79, "other_bonds_since_the_reactants": "In53–Cl65 and Cl63–Cl66 formed, and In52–Cl63 parted"}, {"state": "intermediate 1", "is": "a minimum", "energy_eV": -0.75, "lengths_Å": {"In52–Cl65": 4.76, "Cl65–Cl66": 3.0, "As37–Cl66": 6.21, "In52–As37": 2.7}, "other_bonds_since_the_reactants": "In53–Cl65 and Cl63–Cl66 formed, and In52–Cl63 parted"}, {"state": "intermediate 2", "is": "a minimum", "energy_eV": -0.77, "lengths_Å": {"In52–Cl65": 5.26, "Cl65–Cl66": 3.43, "As37–Cl66": 5.92, "In52–As37": 2.67}, "bonded_neighbours_Å": {"As37": "Ga32 2.47, Ga43 2.49, In40 2.65, In52 2.67", "In52": "Cl61 2.36, As49 2.67, As37 2.67, As60 2.68", "Cl65": "In53 2.38", "Cl66": "Cl63 2.00"}, "bader_charges_e": {"As37": -0.8, "In52": 1.11, "Cl65": -0.63, "Cl66": -0.01, "sum over the atoms from the gas": -0.64}, "gap_eV": {"r²SCAN+rVV10": 1.65, "HSE06-D3(BJ)": 2.04}, "dipole_e_Å": -0.62, "other_bonds_since_the_reactants": "In53–Cl65 and Cl63–Cl66 formed, and In52–Cl63 parted"}, {"state": "saddle 2", "is": "a saddle", "energy_eV": -0.47, "lengths_Å": {"In52–Cl65": 5.14, "Cl65–Cl66": 3.47, "As37–Cl66": 5.14, "In52–As37": 2.65}, "angles_deg": {"Cl66–Cl65–In52": 28, "As37–In52–Cl65": 135}, "imaginary_wavenumber_per_cm": 57, "bonded_neighbours_Å": {"As37": "Ga43 2.49, Ga32 2.49, In52 2.65, In40 2.68", "In52": "Cl61 2.37, Cl66 2.63, As37 2.65, As60 2.66, As49 3.05", "Cl65": "In53 2.38", "Cl66": "Cl63 2.11, In52 2.63"}, "bader_charges_e": {"As37": -0.77, "In52": 1.16, "Cl65": -0.63, "Cl66": -0.12, "sum over the atoms from the gas": -0.75}, "gap_eV": {"r²SCAN+rVV10": 1.24, "HSE06-D3(BJ)": 1.72}, "dipole_e_Å": -0.75, "other_bonds_since_the_reactants": "In53–Cl65 and Cl63–Cl66 formed, and In52–Cl63 parted"}, {"state": "intermediate 3", "is": "a minimum", "energy_eV": -1.97, "lengths_Å": {"In52–Cl65": 3.16, "Cl65–Cl66": 3.76, "As37–Cl66": 3.71, "In52–As37": 4.5}, "bonded_neighbours_Å": {"As37": "Ga32 2.43, Ga43 2.46, In40 2.63", "In52": "Cl63 2.31, Cl61 2.38, Cl66 2.64, As60 2.62", "Cl65": "In53 2.47", "Cl66": "As49 2.27, In52 2.64"}, "bader_charges_e": {"As37": -0.64, "In52": 1.47, "Cl65": -0.67, "Cl66": -0.47, "sum over the atoms from the gas": -1.14}, "gap_eV": {"r²SCAN+rVV10": 1.32, "HSE06-D3(BJ)": 1.74}, "dipole_e_Å": -0.68, "other_bonds_since_the_reactants": "As49–Cl66, In52–Cl66 and In53–Cl65 formed, and As49–In52 parted"}, {"state": "saddle 3", "is": "a saddle", "energy_eV": -1.74, "lengths_Å": {"In52–Cl65": 2.62, "Cl65–Cl66": 3.95, "As37–Cl66": 3.56, "In52–As37": 5.28}, "angles_deg": {"Cl66–Cl65–In52": 43, "As37–In52–Cl65": 100}, "imaginary_wavenumber_per_cm": 24, "bonded_neighbours_Å": {"As37": "Ga32 2.42, Ga43 2.46, In40 2.63", "In52": "Cl63 2.33, Cl61 2.38, Cl65 2.62, Cl66 2.70, As60 2.81", "Cl65": "In53 2.58, In52 2.62", "Cl66": "As49 2.27, In52 2.70"}, "bader_charges_e": {"As37": -0.67, "In52": 1.57, "Cl65": -0.65, "Cl66": -0.47, "sum over the atoms from the gas": -1.13}, "gap_eV": {"r²SCAN+rVV10": 1.28, "HSE06-D3(BJ)": 1.71}, "dipole_e_Å": -0.83, "other_bonds_since_the_reactants": "As49–Cl66, In53–Cl65 and Ga55–Cl64 formed, and As49–In52 parted"}, {"state": "the path's end", "is": "a minimum", "energy_eV": -1.98, "lengths_Å": {"In52–Cl65": 2.41, "Cl65–Cl66": 4.03, "As37–Cl66": 3.65, "In52–As37": 6.13}, "bonded_neighbours_Å": {"As37": "Ga32 2.43, Ga43 2.46, In40 2.64", "In52": "Cl63 2.31, Cl61 2.32, Cl65 2.41, Cl66 2.60", "Cl65": "In52 2.41, In53 2.75", "Cl66": "As49 2.32, In52 2.60"}, "bader_charges_e": {"As37": -0.68, "In52": 1.66, "Cl65": -0.62, "Cl66": -0.48, "sum over the atoms from the gas": -1.1}, "gap_eV": {"r²SCAN+rVV10": 1.13, "HSE06-D3(BJ)": 1.56}, "dipole_e_Å": -0.5, "other_bonds_since_the_reactants": "As49–Cl66, In52–Cl66, In53–Cl65 and Ga55–Cl64 formed, and As49–In52 and In52–As60 parted"}]}, "structures": {"about": "Positions in Å of the reacting groups and the atoms that hold them, with the vacuum along +z. The minima and saddles are r²SCAN+rVV10's. The slab is periodic in its plane, so two bonded atoms may be printed a cell apart.", "the path's start": "Ga32 10.14 14.22 10.53; As37 9.37 13.24 12.67; In40 10.12 10.70 12.75; Ga43 6.89 12.99 12.66; As49 9.18 16.75 14.42; In52 10.16 14.31 15.12; In53 13.64 19.34 14.62; As60 12.78 13.92 14.55; Cl61 9.01 12.60 16.33; Cl63 10.71 15.00 17.66; Cl65 13.06 18.88 17.04; Cl66 11.88 16.82 17.42", "saddle 1": "Ga32 10.15 14.24 10.51; As37 9.35 13.20 12.60; In40 10.13 10.66 12.74; Ga43 6.86 12.99 12.65; As49 9.18 16.75 14.41; In52 10.14 14.29 14.93; In53 13.61 19.32 14.71; As60 12.78 13.95 14.56; Cl61 8.99 12.79 16.36; Cl63 11.08 14.52 18.34; Cl65 12.89 18.68 16.94; Cl66 11.78 16.36 17.77", "saddle 2": "Ga32 10.17 14.25 10.50; As37 9.30 13.17 12.57; In40 10.13 10.63 12.76; Ga43 6.81 12.99 12.66; As49 9.24 16.88 14.51; In52 10.16 14.00 14.94; In53 13.59 19.26 14.71; As60 12.79 13.90 14.53; Cl61 9.16 12.48 16.44; Cl63 11.02 15.14 18.81; Cl65 12.83 18.06 16.62; Cl66 10.28 15.73 16.92", "saddle 3": "Ga32 10.10 14.14 10.57; As37 9.45 13.36 12.77; In40 10.15 10.82 12.74; Ga43 7.03 12.97 12.60; As49 8.95 16.90 14.50; In52 11.87 15.21 17.09; In53 13.52 19.24 14.52; As60 13.16 14.31 14.76; Cl61 12.33 12.99 17.81; Cl63 11.01 16.24 19.00; Cl65 12.55 17.60 16.26; Cl66 9.47 15.14 15.85", "the path's end": "Ga32 10.11 14.15 10.57; As37 9.45 13.40 12.78; In40 10.18 10.86 12.75; Ga43 7.04 12.98 12.60; As49 8.89 16.90 14.46; In52 11.23 16.50 17.76; In53 13.54 19.32 14.41; As60 13.08 14.19 14.86; Cl61 12.35 14.58 18.43; Cl63 9.74 17.46 19.24; Cl65 12.74 18.06 16.73; Cl66 9.91 15.34 15.84"}, "notes_on_the_results": {"doubts": ["One of the potential's lowest adsorbed complexes reacted as DFT relaxed it, by this step or another, so there may be a way with no barrier.", "On this path In52 moves by 3.0 Å and parts from As60, As49 and As37, so the values include pulling it from its site. The molecule may split more easily in another way.", "At saddle 2 none of the step's own bonds is clearly forming or breaking: each is either well beyond a bond's length or little changed by the unstable mode, in which Cl66 moves most. So it's either a very loose saddle or that of another motion on the way, such as a group's turning. Values that rest on it are this path's, and a better path may lie lower."]}, "run_times": ["search for the lowest product with the learned potential PET-MAD and D3(BJ), 3 runs (62 to 66 atoms): 105 to 135 s each on 16 vCPUs (AMD EPYC).", "r²SCAN+rVV10 relaxation, with the learned potential PET-MAD choosing the steps, 18 runs (60 to 66 atoms): 36 to 318 s each on 16 vCPUs (AMD EPYC, Intel Xeon).", "r²SCAN+rVV10 single point, with a search for lower electronic states, 29 runs (60 to 66 atoms): 76 to 306 s each on 16 vCPUs (AMD EPYC, Intel Xeon, Intel Xeon 6975P-C).", "r²SCAN+rVV10 relaxation of a molecule in the DFT code, with the learned potential PET-MAD choosing the steps (2 atoms): 10 s on 8 vCPUs (AMD EPYC).", "r²SCAN+rVV10 single point of a molecule in the DFT code, with a search for lower electronic states (2 atoms): 13 s on 8 vCPUs (AMD EPYC).", "relaxations with the learned potential PET-MAD and D3(BJ) (64 atoms): 56 s on 8 vCPUs (Intel Xeon).", "search for the step's paths with the learned potential PET-MAD and D3(BJ), 2 runs (66 atoms): 2,243 to 2,303 s each on 16 vCPUs (AMD EPYC).", "starts for a second search with the learned potential PET-MAD and D3(BJ), 2 runs (66 atoms): 162 to 262 s each on 8 vCPUs (AMD EPYC).", "searches for saddles and their ends with a learned potential, and not DFT, 2 runs (66 atoms): 63 to 136 s each on one shared H100.", "r²SCAN+rVV10 search for saddles and their ends in the DFT code, with the learned potential PET-MAD choosing the steps, 4 runs (66 atoms): 652 to 2,478 s each on 16 vCPUs (AMD EPYC).", "rev-vdW-DF2 single point, with a search for lower electronic states, 4 runs (64 to 66 atoms): 66 to 252 s each on 16 vCPUs (AMD EPYC, Intel Xeon, Intel Xeon 6975P-C).", "RPBE single point, with a search for lower electronic states, 4 runs (64 to 66 atoms): 69 to 225 s each on 16 vCPUs (AMD EPYC, Intel Xeon Platinum 8259CL).", "HSE06-D3(BJ) single point, with a search for lower electronic states (66 atoms): 849 s on 16 vCPUs (Intel Xeon).", "ωB97M-V single point, with a search for lower electronic states (66 atoms): 5,854 s on 16 vCPUs (Intel Xeon).", "rev-vdW-DF2 single point of a molecule in the DFT code, with a search for lower electronic states (2 atoms): 9 s on 8 vCPUs (AMD EPYC).", "RPBE single point of a molecule in the DFT code, with a search for lower electronic states (2 atoms): 5 s on 8 vCPUs (AMD EPYC).", "HSE06-D3(BJ) single point of a molecule in the DFT code, with a search for lower electronic states (2 atoms): 9 s on 8 vCPUs (AMD EPYC).", "HSE06-D3(BJ) single point, with a search for lower electronic states (64 atoms): 24 s on one H200.", "rev-vdW-DF2 single points on 7 structures in the DFT code, with a search for lower electronic states (66 atoms): 649 s on 16 vCPUs (AMD EPYC).", "RPBE single points on 7 structures in the DFT code, with a search for lower electronic states (66 atoms): 437 s on 16 vCPUs (AMD EPYC).", "HSE06-D3(BJ) single points on 7 structures in the DFT code, with a search for lower electronic states (66 atoms): 156 s on one H100.", "r²SCAN+rVV10 force constants by finite differences in the DFT code, 12 runs (64 to 66 atoms): 665 to 1,953 s each on 16 vCPUs (AMD EPYC).", "r²SCAN+rVV10 force constants by finite differences in the DFT code (2 atoms): 23 s on 8 vCPUs (AMD EPYC).", "ωB97M-V single point of a molecule in the DFT code, with a search for lower electronic states (2 atoms): 19 s on 8 vCPUs (AMD EPYC).", "HSE06-D3(BJ) single point, with a search for lower electronic states, 2 runs (64 atoms): 21 to 25 s each on one H100.", "ωB97M-V single point, with a search for lower electronic states, 2 runs (64 atoms): 66 to 68 s each on one H100.", "rev-vdW-DF2 single points on 3 structures in the DFT code, with a search for lower electronic states (66 atoms): 365 s on 16 vCPUs (AMD EPYC).", "RPBE single points on 3 structures in the DFT code, with a search for lower electronic states (66 atoms): 282 s on 16 vCPUs (AMD EPYC).", "HSE06-D3(BJ) single points on 3 structures in the DFT code, with a search for lower electronic states (66 atoms): 78 s on one H100.", "ωB97M-V single points on 3 structures in the DFT code, with a search for lower electronic states (66 atoms): 195 s on one H200."]}